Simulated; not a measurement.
{"series": "Capture at the (+2/+1) level of defects on a site of N in wurtzite GaN", "what_changes": "the atom that is put in", "about": "These values are gathered from the members' own records, and the series may have further members that aren't given here. A pair of members is compared in the methods that have both. The methods disagree on it if two put it in opposite orders, each by more than any stated margin, and it's otherwise too close to tell if one is within that margin. Signs are counted likewise. A percentage is null where the mean size is within the margin. Agreement between methods doesn't show that they're right.", "quantities": [{"quantity": "the level above the valence band, in eV", "methods_and_checks": ["DFT, in supercells of 120 to 224 sites, with the screened hybrid HSE06, r²SCAN with 1/ε∞ of exact exchange (DD-r²SCAN), the middle-range hybrid HISS and plain r²SCAN. Each has its own band edges and its own curves, along the line between the two charges' minima. A small v is a vacancy. HSE06's levels passed their lab check, missing 55 measured ones, mostly in Si, Ge and GaN, by 0.13 eV on average (10% of the gap), while HISS's and r²SCAN's failed it. HSE06's differences within a host missed by 0.14 eV, nearly their own mean size, its only three in oxides were about 0.4 eV too shallow, and no gate oxide or silicon nitride was checked."], "members": [{"member": "v_N", "note": "+2 is never the stable charge. It's outside the gap in r²SCAN.", "HSE06": 0.4, "DD-r²SCAN": 0.68, "HISS": 0.87, "r²SCAN": -0.13}, {"member": "F_N", "note": "+1 is never the stable charge. Its own record has further notes.", "HSE06": 2.9, "DD-r²SCAN": 3.11, "HISS": 3.39, "r²SCAN": 2.29}, {"member": "Ga_N", "note": "Its own record has further notes.", "DD-r²SCAN": 1.32, "HISS": 1.48, "r²SCAN": 0.64}, {"member": "Ge_N", "note": "Its own record has further notes.", "HSE06": 0.87, "DD-r²SCAN": 1.04, "HISS": 1.15, "r²SCAN": 0.33}, {"member": "Sb_N", "note": "Its own record has further notes.", "HSE06": 0.54, "DD-r²SCAN": 0.75, "HISS": 0.77}]}, {"quantity": "the mean of the two charges' relaxation energies, in eV", "methods_and_checks": ["DFT, in supercells of 120 to 224 sites, with the screened hybrid HSE06, r²SCAN with 1/ε∞ of exact exchange (DD-r²SCAN), the middle-range hybrid HISS and plain r²SCAN. Each has its own band edges and its own curves, along the line between the two charges' minima. A small v is a vacancy. These missed their lab check: 20 in HSE06, mostly in GaN, were too large by 0.17 eV on average (53% of their mean), as an offset and not a factor, though changes within a host were good to 28%."], "members": [{"member": "v_N", "note": "+2 is never the stable charge. r²SCAN's rests on an extended curve.", "HSE06": 0.87, "DD-r²SCAN": 0.89, "HISS": 0.97, "r²SCAN": 0.76}, {"member": "F_N", "note": "+1 is never the stable charge. Its own record has further notes. HSE06's, DD-r²SCAN's, HISS's and r²SCAN's rest on an extended curve."}, {"member": "Ga_N", "note": "Its own record has further notes.", "HSE06": 0.71, "DD-r²SCAN": 0.71, "HISS": 0.82, "r²SCAN": 0.57}, {"member": "Ge_N", "note": "Its own record has further notes.", "HSE06": 0.55, "DD-r²SCAN": 0.55, "HISS": 0.62, "r²SCAN": 0.47}, {"member": "Sb_N", "note": "Its own record has further notes.", "HSE06": 0.49, "DD-r²SCAN": 0.5, "HISS": 0.55, "r²SCAN": 0.4}]}, {"quantity": "the classical barrier to capturing an electron, in eV, where the level is in the gap and the curves give one under 2.5", "methods_and_checks": ["DFT, in supercells of 120 to 224 sites, with the screened hybrid HSE06, r²SCAN with 1/ε∞ of exact exchange (DD-r²SCAN), the middle-range hybrid HISS and plain r²SCAN. Each has its own band edges and its own curves, along the line between the two charges' minima. A small v is a vacancy. These missed their lab check: half of 16 in HSE06 were 0.12 to 2.3 eV where the measured activation energy is under 0.09, so a high one doesn't show that the real capture is slow."], "members": [{"member": "v_N", "note": "+2 is never the stable charge. HSE06's rests on an extended curve."}, {"member": "F_N", "note": "+1 is never the stable charge. Its own record has further notes. HSE06's, DD-r²SCAN's, HISS's and r²SCAN's rest on an extended curve.", "HSE06": 0.09, "DD-r²SCAN": 0.06, "HISS": 0.06}, {"member": "Ga_N", "note": "Its own record has further notes."}, {"member": "Ge_N", "note": "Its own record has further notes. HSE06's, DD-r²SCAN's, HISS's and r²SCAN's rest on an extended curve."}, {"member": "Sb_N", "note": "Its own record has further notes. HSE06's, DD-r²SCAN's and r²SCAN's rest on an extended curve."}]}, {"quantity": "the classical barrier to capturing a hole, in eV, where the level is in the gap and the curves give one under 2.5", "methods_and_checks": ["DFT, in supercells of 120 to 224 sites, with the screened hybrid HSE06, r²SCAN with 1/ε∞ of exact exchange (DD-r²SCAN), the middle-range hybrid HISS and plain r²SCAN. Each has its own band edges and its own curves, along the line between the two charges' minima. A small v is a vacancy. These missed their lab check: half of 16 in HSE06 were 0.12 to 2.3 eV where the measured activation energy is under 0.09, so a high one doesn't show that the real capture is slow."], "members": [{"member": "v_N", "note": "+2 is never the stable charge.", "HSE06": 0.06, "DD-r²SCAN": 0.01, "HISS": 0.0}, {"member": "F_N", "note": "+1 is never the stable charge. Its own record has further notes."}, {"member": "Ga_N", "note": "Its own record has further notes. HSE06's, DD-r²SCAN's, HISS's and r²SCAN's rest on an extended curve.", "r²SCAN": 0.0}, {"member": "Ge_N", "note": "Its own record has further notes.", "HSE06": 0.07, "r²SCAN": 0.01}, {"member": "Sb_N", "note": "Its own record has further notes. HSE06's, DD-r²SCAN's and HISS's rest on an extended curve.", "HSE06": 0.0, "DD-r²SCAN": 0.05, "HISS": 0.03, "r²SCAN": 0.04}]}]}